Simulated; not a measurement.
{"material": "amorphous Si₄₀N₃₅H₂₅ at 2.564 g/cm³", "nominal_atomic_percent": {"H": 25.0, "N": 35.0, "Si": 40.0}, "how_its_cells_were_made": "Learned potentials (NEPs) cooled 6 melts of about 120 atoms (starting temperature 3500 to 4000 K) at 7.7 to 130 K/ps, at the stated density. Of several coolings of each, the amorphous one of lowest energy was annealed by the learned potential PET-MAD. The amorphous ones were 1 from NEP89 and 5 from the NEP fitted to PBEsol. VASP, in r²SCAN+rVV10 without spin, then relaxed each glass's atoms at 0 K. Springs hindered gas molecules from forming while it was hot. The density is an input. So fast a quench leaves far more dangling bonds than a real film has, and the composition may really crystallise or unmix.", "cell": "Number 5 of 6. One cell's values scatter about the glass's.", "atoms_in_the_cell": {"H": 30, "N": 42, "Si": 48}, "structure": {"method": "A learned potential's quench, last relaxed in r²SCAN+rVV10 by our DFT code.", "cubic_cell_side_angstrom": 10.84, "positions_angstrom": {"H": [[1.6, 8.33, 0.09], [5.5, 5.74, 6.91], [8.12, 9.37, 8.22], [6.95, 4.87, 7.52], [0.51, 5.27, 5.46], [5.48, 7.62, 5.77], [4.78, 8.65, 9.82], [8.86, 8.95, 6.3], [7.37, 7.18, 5.82], [2.4, 5.99, 0.22], [5.95, 1.39, 9.97], [7.78, 4.56, 5.65], [2.0, 1.02, 1.5], [0.12, 10.12, 0.71], [2.78, 6.79, 2.62], [2.39, 8.08, 9.01], [6.24, 10.05, 9.35], [5.69, 3.61, 9.45], [8.22, 2.33, 9.69], [4.06, 2.53, 9.03], [1.74, 2.83, 0.32], [4.89, 7.92, 7.77], [9.33, 2.04, 8.0], [8.49, 2.3, 5.97], [2.5, 2.8, 3.34], [3.53, 3.77, 10.66], [10.82, 9.59, 6.69], [7.4, 1.24, 8.01], [0.87, 5.09, 2.0], [1.62, 9.13, 2.37]], "N": [[5.13, 7.57, 1.29], [1.46, 3.92, 7.25], [0.49, 6.34, 8.43], [10.4, 8.83, 9.29], [3.73, 10.18, 2.33], [3.44, 0.31, 10.24], [5.55, 6.19, 9.55], [7.58, 1.7, 1.3], [0.31, 1.31, 6.34], [1.29, 1.66, 8.87], [6.86, 10.61, 5.89], [7.28, 8.17, 10.67], [10.75, 4.07, 9.78], [3.41, 8.15, 4.23], [9.56, 5.48, 3.73], [9.48, 4.35, 7.47], [3.2, 5.91, 7.89], [9.62, 6.58, 10.73], [7.95, 4.75, 9.86], [5.89, 9.01, 3.6], [6.06, 10.33, 1.1], [1.86, 7.84, 6.48], [5.26, 6.12, 3.59], [4.65, 3.51, 4.36], [7.58, 6.18, 1.9], [3.04, 1.87, 6.41], [6.18, 1.09, 3.51], [1.66, 10.24, 4.83], [4.94, 0.46, 7.8], [0.77, 7.32, 4.04], [8.69, 6.89, 8.02], [9.39, 4.17, 1.42], [7.56, 3.39, 3.48], [2.92, 5.56, 5.09], [4.25, 10.57, 5.14], [10.3, 1.79, 0.37], [2.4, 10.34, 7.56], [4.56, 1.94, 1.35], [8.51, 10.67, 10.34], [3.31, 4.58, 2.24], [5.91, 2.35, 6.05], [5.67, 4.66, 1.01]], "Si": [[6.26, 4.73, 10.21], [7.03, 9.86, 10.57], [9.25, 10.05, 8.9], [9.46, 8.68, 2.56], [0.64, 2.57, 10.21], [10.01, 7.19, 9.15], [5.62, 7.63, 10.47], [8.4, 4.84, 2.67], [8.96, 3.72, 5.95], [2.03, 0.07, 9.2], [0.19, 4.66, 8.17], [9.93, 7.1, 4.24], [1.54, 2.2, 7.2], [6.16, 2.69, 4.31], [1.04, 2.68, 3.46], [0.81, 7.87, 2.31], [5.16, 9.18, 2.02], [3.96, 4.96, 3.79], [8.41, 7.39, 0.9], [0.76, 9.43, 10.41], [8.17, 5.21, 8.22], [9.38, 10.76, 3.68], [1.97, 7.09, 8.02], [8.64, 1.47, 10.79], [3.66, 0.29, 6.67], [8.37, 1.91, 2.84], [3.13, 9.83, 4.0], [10.63, 4.35, 4.57], [10.26, 2.71, 1.85], [5.06, 7.67, 4.37], [6.05, 1.1, 1.75], [5.84, 10.51, 4.5], [9.47, 4.84, 10.71], [2.93, 4.75, 6.67], [5.85, 6.13, 1.98], [2.2, 7.14, 4.93], [0.54, 0.74, 4.66], [8.54, 10.48, 5.74], [8.76, 7.35, 6.33], [4.28, 3.03, 6.0], [3.38, 0.63, 1.15], [4.22, 3.68, 1.12], [6.35, 0.99, 7.01], [4.83, 6.46, 8.0], [2.11, 5.84, 1.68], [9.8, 0.82, 7.32], [1.42, 9.49, 6.41], [4.63, 1.2, 9.34]]}}, "density": {"method": "It's an input.", "g_per_cm3": 2.56}, "pressure": {"method": "The static pressure at that density, in r²SCAN+rVV10 by our DFT code.", "known_error": "It was within 1.5 GPa of VASP's in 19 films. It depends on the quench, and isn't a prediction of a deposited film's stress.", "gpa": 3.0}, "thermal_conductivity": {"method": "Calculated by the harmonic theory of Allen and Feldman, in r²SCAN+rVV10 without spin, by our plane-wave PAW DFT code. That relaxed the cell's atoms again at its volume, to 0.003 eV/Å, and found its force constants by perturbation theory, at 500 eV and the k-point (¼, ¼, ¼). They were interpolated to 4×4×4 wavevectors, with the long-ranged forces of the Born charges. A mode's diffusivity sums its couplings to the others by the heat flux, and we gave that sum's delta function a Gaussian's standard deviation of 1.8 meV, which is four spacings of the lower half of the modes. The modes have Bose–Einstein statistics, and the structure is frozen at every temperature. Anharmonicity, the long free paths of sound waves, any electrons' heat and a film's interfaces are left out.", "known_error": "It failed its check, and can read far too low. For 17 films of silicon nitride, silicon and carbon at room temperature, it gave a median 0.7 of the measured value, and 0.4 to 1.0 for eight in ten. It told them apart no better than one constant does. Hydrogenated silicon came out at a third of the measured value, and a bulk diamond-like carbon at under a tenth. Three carbon films read 0.8 to 1.5 at room temperature, and 0.4 to 0.9 at 100 K.", "cautions": ["Some of these results are doubtful; see the notes after them."], "at_300_k_w_per_m_k": 0.968, "along_x_y_and_z_at_300_k_w_per_m_k": [0.895, 1.05, 0.959], "by_temperature_w_per_m_k": {"100 K": 0.402, "150 K": 0.61, "200 K": 0.763, "250 K": 0.879, "300 K": 0.968, "400 K": 1.09, "500 K": 1.17, "600 K": 1.22}, "notes_on_the_results": {"cautions": ["In this cell, halving or doubling the Gaussian changes the value at 100 K by 15%."]}}, "dielectric_response": {"method": "Perturbation theory in r²SCAN+rVV10 by our DFT code, on a shifted 2×2×2 mesh, with the ions' part from the harmonic modes at Γ. One soft mode can dominate that part in a cell.", "known_error": "These weren't checked against measurements, and defect levels in a quenched cell's gap can inflate them. In 16 cells the electronic constant was a median 7% above that of a method in VASP, and the static one 11%.", "electronic_dielectric_constant": 5.02, "static_dielectric_constant": 8.56, "mean_born_charges_e": {"H": -0.5, "N": -2.61, "Si": 2.6}}, "run_times": ["r²SCAN+rVV10 relaxation, perturbation theory with a field and Allen–Feldman sums in our DFT code (120 atoms): 793 s on 16 vCPUs (AMD EPYC)."]}